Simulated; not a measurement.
{"formula": "Li2O2", "space_group": "C2/m", "property": "point defect", "of": {"defect": "S on O's site"}, "method": {"name": "r²SCAN supercell at one k-point, searched from several starting structures in PBEsol, corrected for its size, and set against HSE06's band edges", "program": "VASP 6.6.1, with our DFT code for the band edges and the permittivity, and pydefect 0.10.1 for the correction", "known_error": "This sort of defect wasn't checked systematically, but donors' levels deeper than 0.1 eV were 0.4 eV from measured ones on average, and anion vacancies' 0.6 eV, and localised holes were up to 0.8 eV too deep; formation energies were 0.5 eV off for Schottky and Frenkel pairs, nearly all in halides, and a like calculation of neutral oxygen vacancies was 0.8 eV off."}, "notes": ["Charges from +2 to −2 were calculated, in a supercell of 96 atoms whose images lie 10.4 Å apart. There, at one mean-value k-point, away from Γ, VASP relaxed 21 defect structures with PBEsol, and then, with r²SCAN, the best at each charge that the defect held. A relaxation stops, often at its first step in the second functional, once it is predicted to gain under 4 meV more in the first or 8 meV in the second, and that gain is counted. One that runs out of steps may have up to 50 meV left. The size correction (after Kumagai and Oba) uses a static permittivity of 4.3 to 10.1 by axis.", "An electron that might trap itself beside it wasn't sought. Only the nearest neighbours are listed, so longer bonds may be left out. HSE06 often makes so wide a gap too narrow, by a few tenths of an eV or, in the widest, by over 2 eV, so levels may lie further from one edge or both than is given, and one just inside the true gap may be missed. The edges' error also passes into the formation energies of charged states, and of those with a shallow or localised carrier.", "The remaining notes are on the crystal's structure and ground state.", "The gap in r²SCAN is typically 20 to 30% too narrow, by our tests."], "caution": "Some of these results are doubtful; see the notes after them.", "values": {"host_band_gap_eV": 4.9, "stable_charges": [1, 0], "further_charges_may_be_stable": true, "transition_levels": [{"charges": "+1/0", "above_valence_band_eV": 1.88, "below_conduction_band_eV": 3.02, "kind": "hole localised at the defect"}], "formation_energy_with_fermi_level_at_valence_band_top_eV": {"+1": 4.67, "0": 6.55}, "formation_energy_with_fermi_level_in_mid_gap_eV": null, "growth_for_these_energies": {"chemical_potentials_from_elements_at_0_K_eV": {"S": -8.13, "O": -0.07}, "in_equilibrium_with": ["solid Li₂O from the Materials Project", "solid Li₂SO₄ from the Materials Project"]}, "unpaired_electrons": {"+1": 1, "0": 0}}, "structure": {"cell": {"a": 5.631, "b": 3.473, "c": 3.885, "beta": 112.48}, "sites": [["Li", "4i", 0.2167, 0, 0.2509], ["O", "4i", 0.1133, 0, 0.6837]], "relaxed_in": "r²SCAN", "starting_structure": "a calculated one from the Alexandria database"}, "ground_state": {"method": "r²SCAN", "program": "our DFT code", "energy_above_hull_meV_per_atom": 22, "magnetic_order": "none"}, "notes_on_the_results": {"notes": ["Aligned by the mean electrostatic potential, HSE06's valence-band top lies 0.94 eV below r²SCAN's, and its conduction-band bottom 0.71 eV above r²SCAN's, whose gap is 3.25 eV with the supercell's settings. Unless it is said below, a deep level stays put while those edges move, so its depth changes by that edge's shift.", "At the level (+1/0) the hole is localised on a bonded pair of O that were 1.51 Å apart. Its energy is taken from the orbital that it empties, in the distorted cell with that orbital filled, since r²SCAN would spread it out, and moves with the valence-band top from r²SCAN to HSE06.", "At a charge of 0, it has 3 O at 1.52 Å, where O had 1 O at 1.51 Å, and lies 0.8 Å off the site, and one O atom has moved 2.2 Å towards the defect's site. At a charge of −1, with one unpaired electron and 90% of the atoms' spin on two O, it has 3 O at 1.52 Å, where O had 1 O at 1.51 Å, and lies 0.8 Å off the site, and one O atom has moved 2.2 Å towards the defect's site. At a charge of −2, it has 3 O at 1.49 to 1.52 Å, where O had 1 O at 1.51 Å, and lies 0.6 Å off the site, and 2 O atoms have moved 1.6 to 2.1 Å towards the defect's site. At a charge of +1 the defect has the localised hole. It is shared by two O that were already bonded, and hold 51% and 37% of its orbital. Their bond shortens from 1.51 to 1.36 Å. The first O's 4 bonds to Li, of 1.90 to 1.98 Å, change by between −0.02 and +1.04 Å.", "By these energies the crystal can't form from O₂ at 1000 K and 1 bar (−1.10 eV for O), so the growth that needs the least of that gas is taken, whether or not it is the best.", "The following capture's numbers are only for information, and aren't settled, since the energy of one of its two charges isn't. At a charge of 0 the defect can capture an electron from the conduction-band bottom, which frees 2.65 eV. Its luminescence isn't settled, since with the atoms held the charge of −1 didn't stay on the defect, so these numbers are only for information. The atoms then move, by 3.2 amu^½ Å in mass-weighted distance, and give 2.41 eV to phonons, so the emission peaks at 0.23 eV. Of that relaxation, 0.27 eV is the correction for the cell's size, mostly for the ions' polarisation beyond it. The motion and its forces are only those within the cell. By the forces that set off that motion, the phonons' mean energy is 30 meV, and so the Huang–Rhys factor is 80. That makes the band 0.63 eV wide at half its height in the cold, and 0.88 eV at 300 K. The two states' parabolas cross 0.01 eV up, which is the classical barrier to capture without light. Any error in HSE06's gap passes into these energies.", "At a charge of −2 at least one starting structure didn't settle, or rearranged the whole cell, and is left out.", "At a charge of −1, but for the move of the conduction-band bottom to HSE06's, electrons are bound hardly more deeply than in the perfect crystal, if at all, and may lie on the host. So that charge isn't counted. By this method a hole also traps itself in the perfect crystal, by 0.99 eV, so no more than the rest of its depth binds it to the defect. Whether a charge more negative than 0 is stable isn't known, since that turns on an energy that this method can't give.", "These numbers aren't settled, and are only for information. With the Fermi level at the valence-band top, the formation energy came out at 8.81 eV at a charge of −1 and 11.55 eV at −2. Counted from the valence-band top, the runs put the level (0/−1) at 2.25 eV and the level (−1/−2) at 2.75 eV. In mid-gap the formation energy came out at 6.36 eV.", "With the Fermi level at the valence-band top, the formation energy is 6.29 eV at a charge of +2. By these runs that charge is never stable, and in a larger cell the defect may not keep it.", "The remaining notes are on the crystal's structure and ground state.", "The crystal lies 22 meV per atom above another structure of this formula, one from the Materials Project in space group P6_3/mmc."]}, "run_times": {"this_property": ["Our DFT code, r²SCAN single point (4 atoms, 245 k-points): 5 s on 4 vCPUs (AMD EPYC).", "Our DFT code, HSE06 single point with band energies (4 atoms, 144 k-points, bands at 2 k-points): 8 s on 16 vCPUs (AMD EPYC).", "Our DFT code, r²SCAN single point with band energies (4 atoms, 567 k-points, bands at 4 k-points): 6 s on 4 vCPUs (AMD EPYC).", "Our DFT code, r²SCAN DFPT Γ-point phonons, permittivity and Born charges with their ground state (4 atoms, 245 k-points, further k-points of its own for the field's response): 15 s on 4 vCPUs (AMD EPYC).", "pydefect, finite-size charge corrections, 27 runs: 2 to 3 s each on 4 vCPUs, summing to 69 s.", "Its runs, timed or not, include those on the perfect crystal, and any on an element, but not those behind its hull of competing phases."]}}